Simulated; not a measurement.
{"formula": "KCe2Se3", "space_group": "P6_3/mmc", "property": "orbital make-up of the electronic states", "method": {"name": "r²SCAN+rVV10, with Löwdin's projections of the states", "program": "our DFT code", "known_error": "In our tests on 61 crystals, our DFT code and VASP agreed within 0.05 eV on a centre and 1 point on a share nine times in ten, but another choice of orbitals often changes a share by 10 to 60% of itself, and typically moves a centre by 0.1 eV, or by 0.3 for an early metal's d and 0.7 for a metal's p."}, "notes": ["Our DFT code projects the states on free atoms' orbitals, made orthogonal by Löwdin's method, and our own script averages over energy, so counts and shares are approximate.", "A shell's centre is the mean energy of the middle 80% of its filled states, over all its element's atoms, and its marks are the means around their 10% and 90% points. Its count includes its share of the bonds, so a formally empty shell has one too.", "Energies are from the Fermi level, and states are counted down to −12 eV, or −17 for K 3p, Ce 5d and Se 4p. A shell may have gaps between its marks, so its centre is a mean and needn't be a level. Weight in a distant band can pull a mark far out, and the centre too.", "Densities of states are of both spins, and are converged to about 5%, except beside narrow peaks and in dips. Those at the Fermi level are averaged over about 0.1 eV, so beside a steep edge they take in its tail.", "The empty d shell of K isn't projected on, though those of Ca, Sr and Ba are. So the other atoms' figures take in part of that weight, and can read up to about a fifth higher than they would beside one of those three.", "The rest of the states lies in shells that aren't named, such as most elements' outer s, or in no orbital, as between the atoms. Most metals' empty p shells aren't projected on, so their neighbours' counts and shares take in part of that weight.", "The d shell of Ce is wide enough to take in part of the neighbours' states, so its weight in the filled states and at the Fermi level can be too high.", "These states are calculated without spin–orbit coupling, which would split Ce 4f and Se 4p.", "The remaining notes are on the crystal's structure and ground state.", "r²SCAN leaves the 4f electron of trivalent Ce at the Fermi level, which can make an insulator a metal. A partly filled 4f shell has several states in r²SCAN, and a calculation can end in one that is up to 0.1 eV per atom above the lowest.", "r²SCAN+rVV10 can give a metal moments that are too large, or that the real one lacks, and can choose the wrong order."], "caution": "The crystal's structure or ground state is in some doubt; see the notes after the results.", "values": {"filled_shells": {"K 3p": {"electrons_per_atom": 6.0, "centre_eV": -15.06, "lower_mark_eV": -15.2, "upper_mark_eV": -14.9}, "Ce 5d": {"electrons_per_atom": 1.9, "centre_eV": null, "lower_mark_eV": null, "upper_mark_eV": -0.3}, "Ce 4f": {"electrons_per_atom": 1.2, "centre_eV": -0.69, "lower_mark_eV": -2.4, "upper_mark_eV": -0.4}, "Se 4p": {"electrons_per_atom": 4.7, "centre_eV": -3.66, "lower_mark_eV": -4.8, "upper_mark_eV": -2.9}}, "states_at_the_fermi_level_per_eV_per_atom": 0.39, "mean_states_per_eV_per_atom_in_ranges_from_the_fermi_level": {"−1.5 to 0 eV": 0.33, "−0.3 to 0 eV": 0.36, "0 to 0.3 eV": 0.55, "0 to 1.5 eV": 2.48}, "shares_at_the_fermi_level_percent": {"Ce 5d": 51, "Ce 4f": 40, "Se 4p": 6, "the rest": 4}, "states_at_the_fermi_level_per_eV_per_atom_of_its_element": {"Ce 5d": 0.59, "Ce 4f": 0.46, "Se 4p": 0.043}}, "structure": {"cell": {"a": 4.292, "c": 22.348}, "sites": [["K", "2b", 0, 0, 0.25], ["Ce", "4f", "1/3", "2/3", 0.0791], ["Se", "2a", 0, 0, 0], ["Se", "4f", "1/3", "2/3", 0.6522]], "relaxed_in": "r²SCAN+rVV10", "starting_structure": "a calculated one from the Alexandria database"}, "ground_state": {"method": "r²SCAN+rVV10", "program": "our DFT code", "energy_above_hull_meV_per_atom": 18, "magnetic_order": "antiferromagnetic", "kind_of_order_is_decided_in_this_method": false}, "notes_on_the_results": {"notes": ["Part of Ce 5d lies far down, among the s bands, which pull its lower mark down to −10.6 eV, and can pull its centre too, which comes out at −3.87 eV, so neither is given as a value.", "Within 1.5 eV of the Fermi level the density of states, per eV and atom and averaged over about 0.1 eV, is highest (6.02) at +1.40 eV. Unaveraged, it is under 0.002, as in a gap or a very light band, from about −2.57 to −0.72 eV.", "The remaining notes are on the crystal's structure and ground state.", "The magnetic order is undecided, since the states that were compared may fill their orbitals differently."]}, "run_times": {"this_property": ["Our DFT code, r²SCAN+rVV10 single point with density of states (24 atoms, 120 k-points, 405-point k-mesh for the density of states, spin-polarised): 4.0 min on 16 vCPUs (Intel Xeon)."]}}